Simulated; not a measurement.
{"formula": "K2ThGeTe4", "space_group": "P2/m", "property": "Bader charges", "method": {"name": "r²SCAN+rVV10, with Bader's analysis of the density", "program": "our DFT code", "known_error": "In our tests on over 100 crystals, our DFT code's and VASP's mean charges of an element differed by 0.01 e in the median, and by about 0.3 e at most, in perchlorates, where our DFT code's match a calculation with all the electrons."}, "notes": ["Sites are numbered by element in the order of the structure's list, and are given only where an element's atoms differ by 0.05 e or more.", "A Bader charge is not an oxidation state: in a salt it's usually smaller, and in an alloy it also counts how the atoms share the space.", "Our own script averages the atoms' charges, and gives any maximum of the density on a bond between two like atoms of a non-metal or metalloid to those atoms.", "The values leave out spin–orbit coupling.", "The remaining notes are on the crystal's structure and ground state.", "The gap in r²SCAN+rVV10 is typically 20 to 30% too narrow, by our tests."], "structure": {"cell": {"a": 7.804, "b": 4.526, "c": 8.426, "beta": 107.7}, "sites": [["K", "1a", 0, 0, 0], ["K", "1e", 0.5, 0.5, 0], ["Th", "1f", 0, 0.5, 0.5], ["Ge", "1g", 0.5, 0, 0.5], ["Te", "2m", 0.2457, 0, 0.7119], ["Te", "2n", 0.2695, 0.5, 0.2953]], "relaxed_in": "r²SCAN+rVV10", "starting_structure": "a calculated one from the Alexandria database"}, "values": {"mean_charges_e": {"K": 0.79, "Th": 2.04, "Ge": 0.57, "Te": -1.05}, "charges_of_unlike_sites_e": {"Te1": -1.1, "Te2": -0.99}, "mean_basin_volumes_Å3": {"K": 22.6, "Th": 24.2, "Ge": 21.2, "Te": 48.2}}, "ground_state": {"method": "r²SCAN+rVV10", "program": "our DFT code", "energy_above_hull_meV_per_atom": 55, "magnetic_order": "none"}, "run_times": {"this_property": ["Our DFT code, r²SCAN+rVV10 single point with Bader charges (8 atoms, 140 k-points): 34 s on 4 vCPUs (Intel Xeon)."]}}